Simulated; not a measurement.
{"formula": "Y6BiP2Se3", "space_group": "C2/m", "property": "optical response and colour of a metal", "method": {"name": "r²SCAN+rVV10", "program": "dft", "known_error": "In our tests on 21 metals, its reflectance near 633 nm missed the measured one by 4 percentage points in the median, but by 19 to 28 in copper, TiN and AuAl₂, and in an earlier test by 38 in VN."}, "notes": ["The spectrum is that of independent particles, without local fields or spin–orbit coupling. The free electrons' damping isn't calculated, but taken as 0.1 eV. The transitions between bands are smeared by 0.1 eV, and their lifetimes, which would smooth peaks and dips, are left out.", "A reflectance is a flat surface's at normal incidence, and the colour is that of its mirror reflection in daylight. They and ε are means over polarisations. The film is free-standing and has that mean ε, and the sunlight is AM1.5G. The sphere is far smaller than the wavelength, and a value for a range is a mean over photon energy. The dip is the lowest clear local minimum from 390 to 750 nm, and its place is only rough.", "The lowest plasmon is taken as the first energy at which ε₁ rises through zero with an ε₂ under 2, or under 5 if that zero is sharp. The strongest peak of energy loss can lie far higher. Over 8 eV ε₁ often grazes zero, so the plasmon can be many eV wide, and another zero could have counted. Its energy hasn't been tested against measurement."], "structure": {"cell": {"a": 17.939, "b": 4.088, "c": 8.284, "beta": 103.08}, "sites": [["Y", "4i", 0.1732, 0, 0.5735], ["Y", "4i", 0.1738, 0, 0.1103], ["Y", "4i", 0.4904, 0, 0.7314], ["Bi", "2a", 0, 0, 0], ["P", "4i", 0.3317, 0, 0.6622], ["Se", "2c", 0, 0, 0.5], ["Se", "4i", 0.3372, 0, 0.1655]], "relaxed_in": "r²SCAN+rVV10", "starting_structure": "a calculated one from the Alexandria database"}, "values": {"unscreened_plasma_energy_of_free_electrons_eV": 3.15, "least_unscreened_plasma_energy_over_polarisations_eV": 2.42, "polarisation_of_plasmon_and_onset": "in the direction in which the crystal conducts best", "lowest_plasmon_eV": 16.5, "interband_onset_eV": null, "reflectance_percent": {"450 nm": 28, "550 nm": 22, "633 nm": 20, "650 nm": 19}, "permittivity_at_633_nm": {"ε1": 4.0, "ε2": 4.0}, "dip_in_reflectance": {"wavelength_nm": 670, "reflectance_percent": 18}, "interband_ε2": {"0.5 eV": 21, "0.75 eV": 33, "1 eV": 12, "1.25 eV": 5.1, "1.5 eV": 3.8, "2 eV": 4.1, "3 eV": 6.4, "5 eV": 8.4}, "colour_CIELAB": {"L*": 55, "a*": 0, "b*": -8, "C*": 8}, "sunlight_absorbed_by_an_opaque_piece_percent": 59, "daylight_through_a_10_nm_film_percent": 62, "width_of_hyperbolic_range_eV": 0.0, "absorption_of_a_small_sphere_in_water_um2_per_um3": {"400 to 700 nm": 12, "700 to 1350 nm": 18}, "mean_interband_ε2_from_800_to_2500_nm": 16}, "ground_state": {"method": "r²SCAN+rVV10", "program": "dft", "energy_above_hull_meV_per_atom": 41, "magnetic_order": "none"}, "notes_on_the_results": {"notes": ["The free electrons' plasma energy is 3.15 eV (3.7 along b, 3.2 along a and 2.4 perpendicular to the ab plane). The plasmon is given for light polarised in the direction in which the crystal conducts best. That polarisation's ε₁ first rises through zero at 1.68 eV, but with an ε₂ of 2.8 that is too damped to count as a plasmon. With such a loss a zero counts only if its width is under a fifth of its energy, and this one's width is 0.43 eV. The lowest zero that is sharp, or has little loss, is the plasmon at 16.50 eV.", "Up to 8 eV, the mean ε₂ of the transitions between bands has local peaks of 41 at 0.7 eV and 8.7 at 5.4 eV. For light polarised in the direction in which the crystal conducts best, the ε₂ of the transitions between bands is already over 1 at 0.3 eV, the lowest energy that is looked at, so no onset is given. A clear window, in which it stays under 1 just above the plasmon, is looked for only where the plasmon lies under 5 eV.", "At 633 nm, depending on the polarisation, the reflectance runs from 17 to 26%, a contrast of 8 points by the unrounded values.", "Between 0.5 and 5 eV, a small sphere of it in water absorbs with its most prominent peak at 1.44 eV, where its cross-section for each volume is 35 μm² per μm³ and ε is −3.5 + 3.5i for the polarisation that absorbs most. The sphere's plasmon needs ε₁ near −3.5 and a small ε₂.", "From 6.07 eV to 6.96 eV, ε₁ is negative for one polarisation and positive for another, and that is the widest of several such stretches. But to count as hyperbolic it has to be larger in size than ε₂ in both, and no such range is 0.05 eV wide. Within that stretch it comes nearest at 6.64 eV, where ε is −0.91 + 7.3i at 46° from a and 0.91 + 7.2i at 33° from c."]}, "run_times": {"this_property": ["r²SCAN+rVV10 single point with independent-particle optics (12 atoms, 240 k-points, 120-point k-mesh for the optics, 183 bands, k·p interpolation between the k-points): 57 s on 16 vCPUs (AMD EPYC)."]}}